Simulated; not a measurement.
{"formula": "Sr3Th3NpN8", "space_group": "R-3m", "property": "magnetic ordering temperature, exchange couplings and magnons", "method": {"name": "r²SCAN fit to collinear orders' energies, with a classical Monte Carlo", "program": "The DFT code and UppASD 6.0.2", "known_error": "Our tests had too few crystals with such spins to give its error."}, "notes": ["These values belong to the calculated collinear order, which may well not be the real one, and another order would have others.", "The couplings are from the energies of collinear orders, with the relaxed crystal held. 6 runs were made, in cells of up to 30 atoms. The k-meshes have 18 to 25 points.", "The Curie–Weiss temperature is much rougher than an ordering temperature, and can have the wrong sign where couplings compete.", "With the same couplings, quantum spins S would have mean-field and Curie–Weiss temperatures (S + 1)/S times as large as these classical ones.", "The remaining notes are on the crystal's structure and ground state.", "A partly filled 5f shell has several states in r²SCAN, and a calculation can end in one that is up to 0.1 eV per atom above the lowest, with another gap and another ranking of the magnetic orders.", "The ground state's moments on neptunium are the spins alone, without the orbital moments that spin–orbit coupling brings. The real moments on neptunium, and their order, may be quite different, or they may vanish.", "r²SCAN puts the filled 5f levels of neptunium too high and the empty ones too low, so the real gap may be much wider than r²SCAN's.", "With spin–orbit coupling a gap in r²SCAN is usually too narrow, so it needn't be nearer the real one than the gap without.", "r²SCAN can choose the wrong magnetic order, or give one to a crystal that really has none."], "caution": "Some of these results are doubtful; see the notes after them.", "values": {"neel_temperature_K": null}, "structure": {"cell": {"a": 7.303, "c": 18.104}, "sites": [["Sr", "9d", 0.5, 0, 0.5], ["Th", "9e", 0.5, 0, 0], ["Np", "3a", 0, 0, 0], ["N", "6c", 0, 0, 0.2626], ["N", "18h", 0.1492, 0.8508, 0.0619]], "relaxed_in": "r²SCAN", "starting_structure": "a calculated one from the Alexandria database"}, "ground_state": {"method": "r²SCAN", "program": "dft", "energy_above_hull_meV_per_atom": 27, "magnetic_order": "antiferromagnetic"}, "notes_on_the_results": {"notes": ["Because of the f moments of Np, none of the figures below is given as a value.", "They are fitted to E = −Σ J e·e over pairs of unit vectors, so a positive J favours parallel spins. There are 2 couplings, out to 7.4 Å, which take in those of longer bonds. The fit misses the energies by 0.00 meV per spin, where those energies span 3.7 meV per spin. The spins are Np 1.0 μB, by the orders' net moments. Spin–orbit coupling is left out, and the functional describes the f moments of Np badly, so what follows may be far from the truth.", "The chief couplings in meV, each with the first atom's number of such neighbours and how their spins lie: Np–Np −0.77 (6 at 7.30 Å, 67% opposed), −0.15 (6 at 7.36 Å, 67% opposed).", "All of one atom's couplings add up to: Np +1.84 meV. In such a sum each counts as positive where it favours this order. In the model, parallel spins lie 3.7 meV per spin above this order, with the structure held.", "Cooled in UppASD, the model ends in a spiral or canted state, 0.25 meV per spin below this order. That gain is 21.3% of the cooled state's energy. In that state the Np–Np pairs at 7.30 Å that are parallel in this order have a mean cosine of −0.50, and the Np–Np pairs at 7.30 Å that are opposed in this order have a mean cosine of −0.48.", "In a classical Monte Carlo (UppASD) the cooled state orders at 3.0 K, against 9.1 K in mean field. That state isn't the collinear order that was calculated. In one direction the order has next to no stiffness, so the Monte Carlo's figure depends much on the shape of the sample that was simulated, and isn't given as a value. The Curie–Weiss temperature is −21 K for these classical spins."]}, "run_times": {"this_property": ["r²SCAN single point, 4 runs (30 atoms, spin-polarised): from 13 s (18 k-points) to 33 s (24 k-points) on 16 vCPUs, summing to 85 s.", "r²SCAN single point, 2 runs (30 atoms, 25 k-points, spin-polarised): 56 to 75 s each on 4 vCPUs (Intel Xeon).", "UppASD, classical Heisenberg Monte Carlo temperature scan with the model's ground state (2 spins and 12 couplings per cell, supercells of some thousands of spins): 29 s on 16 vCPUs (Intel Xeon).", "Together these used 39 vCPU-minutes."]}}